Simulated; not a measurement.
{"formula": "Cs3LiP2O7", "space_group": "C222_1", "property": "relaxed structure and formation energy", "method": {"name": "r²SCAN", "program": "dft", "known_error": "On oxides and halides in our tests, it missed measured formation enthalpies by 0.07 eV per atom and volumes by 1% on average. Its competing phases and elements may have used any of our builds. Put on one zero, their energies agreed within 0.13 meV per atom in nine of ten, but about one magnetic run in fifty ended in another state."}, "notes": ["A learned potential took the relaxation's first steps, and DFT finished it. No distortion of lower symmetry was looked for, except any that an order of spins or orbitals brings, so the crystal may be unstable against one.", "The hull is built from a list of measured and predicted phases of these elements, in the same method. Most of those were relaxed by a learned potential and then loosely by DFT, which in a few left the potential's cell as it was.", "A label such as Cs1 counts that element's sites, in the structure's order.", "The formation energy is relative to bcc Cs, bcc Li, black P (measured enthalpies usually start from red P or else from white P, which lies higher) and O₂ molecules.", "Our list of phases has no other structure of this formula, so none was compared.", "The gap in r²SCAN is typically 20 to 30% too narrow, by our tests."], "values": {"formation_energy_eV_per_atom": -2.462, "energy_above_hull_meV_per_atom": 0, "cohesive_energy_eV_per_atom": 4.79, "band_gap_eV": 5.5, "gap_is_direct": false, "least_direct_gap_eV": 5.53, "density_g_per_cm3": 4.12, "volume_Å3_per_atom": 17.97, "magnetic_order": "none", "dimensions_of_bonding": 3, "is_polar": false, "nearest_neighbours_Å": {"P–O": 1.52, "Li–O": 1.99, "Cs–O": 3.01}, "neighbours": {"Cs1": "8 O at 3.01 to 3.45 Å", "Cs2": "8 O at 3.02 to 3.45 Å and 1 Li at 3.41 Å [3 more O at 3.65 to 3.72 Å]", "Li": "4 O (2 at 1.99 and 2 at 2.00 Å) [LiO₄ tetrahedron, angles 93 to 115°]", "P": "4 O (2 at 1.52, 1 at 1.53 and 1 at 1.64 Å)", "O1": "2 P at 1.64 Å (136° apart) and 2 Cs at 3.45 Å", "O2": "1 P at 1.52 Å and 5 Cs at 3.07 to 3.45 Å", "O3": "1 P at 1.52 Å, 1 Li at 2.00 Å and 3 Cs (1 at 3.01, 1 at 3.14 and 1 at 3.19 Å)", "O4": "1 P at 1.53 Å, 1 Li at 1.99 Å and 3 Cs (1 at 3.02, 1 at 3.04 and 1 at 3.41 Å)"}, "shortest_distances_of_other_pairs_Å": {"Cs–P": 3.46, "Cs–Cs": 3.85}, "lowest_mixture_of_other_formulas": [{"formula": "Cs5P3O10", "space_group": "C2/c", "share_of_atoms": 0.692, "formation_energy_eV_per_atom": -2.429, "structure_is_by_analogy": true}, {"formula": "Li3PO4", "space_group": "Pmn2_1", "share_of_atoms": 0.154, "formation_energy_eV_per_atom": -2.588, "structure_is_from": "the Materials Project"}, {"formula": "Cs2LiPO4", "space_group": "Cmc2_1", "share_of_atoms": 0.154, "formation_energy_eV_per_atom": -2.448, "structure_is_from": "OQMD"}], "energy_above_that_mixture_meV_per_atom": -6}, "structure": {"cell": {"a": 6.616, "b": 9.671, "c": 14.606}, "sites": [["Cs", "4a", 0.1326, 0, 0], ["Cs", "8c", 0.1252, 0.3509, 0.1246], ["Li", "4b", 0, 0.001, 0.25], ["P", "8c", 0.1341, 0.2963, 0.8343], ["O", "4b", 0, 0.6407, 0.25], ["O", "8c", 0.0151, 0.3268, 0.9211], ["O", "8c", 0.1615, 0.142, 0.8169], ["O", "8c", 0.168, 0.1227, 0.3289]], "relaxed_in": "r²SCAN", "before_relaxation": {"source": "a guess, made by putting other elements into another crystal's structure, and relaxing or resizing it with learned potentials", "space_group": "C222_1", "cell": {"a": 6.594, "b": 9.698, "c": 14.613}, "sites": [["Cs", "4a", 0.139, 0, 0], ["Cs", "8c", 0.1296, 0.3502, 0.1251], ["Li", "4b", 0, 0.0007, 0.25], ["P", "8c", 0.1347, 0.297, 0.8345], ["O", "4b", 0, 0.6404, 0.25], ["O", "8c", 0.0156, 0.3286, 0.9212], ["O", "8c", 0.1606, 0.1426, 0.818], ["O", "8c", 0.1658, 0.1233, 0.3282]]}}, "notes_on_the_results": {"notes": ["Through its 4 O, Li shares corners with 4 P. Through its 4 O, P shares corners with 2 Li and 1 P (P–O–P 136°). That count leaves out Cs.", "The relaxed crystal is itself among the listed phases, one built by analogy with a form of K₃LiP₂O₇.", "No moments survive from a start with parallel spins.", "The band gap is indirect, from a point near k = (0.32, 0, 0) to Γ. The least direct gap lies at Γ. Here k is in the reciprocal axes of the conventional cell."]}, "run_times": {"relaxation_and_ground_state": ["The learned potential PET-MAD, first guess at the structure, which DFT may not use (26 atoms): 21 s on 4 vCPUs (AMD EPYC).", "r²SCAN single point (26 atoms, 24 k-points, spin-polarised): 48 s on 4 vCPUs (Intel Xeon).", "r²SCAN single point (26 atoms, 96 k-points): 19 s on 16 vCPUs (Intel Xeon).", "r²SCAN relaxation (26 atoms, 24 k-points, 6 steps): 9 s on 16 vCPUs (AMD EPYC).", "r²SCAN single point with band energies, 2 runs (26 atoms, 24 k-points): 13 s (bands at 13 k-points) and 21 s (bands at 67 k-points) on 16 vCPUs (AMD EPYC).", "Together these used 21 vCPU-minutes."]}}